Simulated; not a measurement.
{"formula": "Na4Au2BiSb", "space_group": "Amm2", "property": "Mössbauer parameters", "of": {"nucleus": "121Sb"}, "method": {"name": "r²SCAN+rVV10", "program": "dft", "known_error": "In our tests its isomer shifts missed 16 measured ones by 0.5 mm/s on average, and its quadrupole couplings missed 83 measured ones of various elements, three of them Sb's, by 10% in the median."}, "notes": ["The parameters are for atoms at rest. Velocities are for the γ ray of 37.13 keV. The coupling is eQVzz, for the ground level's tabulated quadrupole moment Q of −543 mb (Stone, IAEA, INDC(NDS)-0833, 2021).", "The isomer shift is against InSb, from the density at the nucleus by a straight line that is fitted to the measured shifts of 16 sites. In our tests that line put InSb itself at +0.47 mm/s, and not at zero. How well it ranks similar crystals hasn't been tested.", "Spin–orbit coupling is left out, which can move the gradients at and beside Au, Bi and Sb. In our tests it moved some heavy elements' by next to nothing, and Bi's in Bi₂Se₃ by over half.", "The remaining notes are on the crystal's structure and ground state.", "The ground state's two gaps alone don't show whether spin–orbit coupling has inverted the bands.", "Without spin–orbit coupling, the gap in r²SCAN+rVV10 of a compound of Pb, Bi or Po can be far wider than the real one, as it is in PbTe and Bi₂Te₃.", "With spin–orbit coupling a gap in r²SCAN+rVV10 is usually too narrow, unless the bands are inverted, so it needn't be nearer the real one than the gap without."], "values": {"sites": {"Sb": {"isomer_shift_mm_per_s": 0.75, "quadrupole_coupling_mm_per_s": 6.27, "Vzz_1e21_V_per_m2": -14.3, "asymmetry": 0.28, "Vzz_axis": "along b"}}}, "structure": {"cell": {"a": 5.835, "b": 9.261, "c": 7.58}, "sites": [["Na", "4d", 0, 0.1777, 0], ["Na", "4e", 0.5, 0.1807, 0.3353], ["Au", "4c", 0.2495, 0, 0.6772], ["Bi", "2a", 0, 0, 0.3671], ["Sb", "2b", 0.5, 0, 0.9729]], "relaxed_in": "r²SCAN+rVV10", "starting_structure": "a calculated one from the Open Quantum Materials Database"}, "ground_state": {"method": "r²SCAN+rVV10", "program": "dft", "energy_above_hull_meV_per_atom": 2, "magnetic_order": "none"}, "notes_on_the_results": {"notes": ["By Löwdin's projections, Sb's valence shell holds 1.74 s and 4.33 p electrons, of which the p orbital along the axis of Vzz holds 1.59 electrons, and the two across it 1.37 each on average. These counts move charge from anions to cations, so they compare only between sites with like neighbours, and to about 0.03 electron. In our tests such counts followed large changes of a gradient, but not always those of about 10%. In a few test crystals an s electron was worth about −19 mm/s of shift, and a p electron +1."]}, "run_times": {"this_property": ["r²SCAN+rVV10 single point with electric field gradients (8 atoms, 192 k-points): 22 s on 4 vCPUs (Intel Xeon).", "r²SCAN+rVV10 single point (8 atoms, 192 k-points): 48 s on 4 vCPUs (Intel Xeon).", "Together these used 4.7 vCPU-minutes."]}}